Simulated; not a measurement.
{"formula": "TiSn7O16", "space_group": "Immm", "property": "point defect", "of": {"defect": "Sn on Ti's site"}, "method": {"name": "DD-RSH-CAM supercell at one k-point, with the atoms held where r²SCAN left them after a search in PBEsol, and corrected for its size", "program": "VASP 6.6.1, with our DFT code for the band gap and the permittivities, and pydefect 0.10.1 for the correction", "known_error": "This sort of defect wasn't checked systematically, but donors' levels deeper than 0.1 eV were 0.4 eV from measured ones on average, and anion vacancies' 0.2 eV."}, "notes": ["Charges from +2 to −2 were calculated, in a supercell of 96 atoms whose images lie 9.5 Å apart. There, at one mean-value k-point, away from Γ, VASP relaxed 13 defect structures with PBEsol, and then, with r²SCAN, the best at each charge that the defect held. A relaxation stops, often at its first step in the second functional, once it is predicted to gain under 4 meV more in the first or 8 meV in the second, and that gain is counted. One that runs out of steps may have up to 50 meV left. The size correction (after Kumagai and Oba) uses a static permittivity of 13.3 to 18.1 by axis.", "An electron that might trap itself beside it wasn't sought. Only the nearest neighbours are listed, so longer bonds may be left out.", "The remaining notes are on the crystal's structure and ground state.", "The gap in r²SCAN is typically 20 to 30% too narrow, by our tests."], "caution": "Some of these results are doubtful; see the notes after them.", "structure": {"cell": {"a": 6.7, "b": 6.708, "c": 12.692}, "sites": [["Ti", "2a", 0, 0, 0], ["Sn", "2c", 0.5, 0.5, 0], ["Sn", "4i", 0, 0, 0.2474], ["Sn", "4j", 0.5, 0, 0.1236], ["Sn", "4j", 0.5, 0, 0.3757], ["O", "4e", 0.2988, 0, 0], ["O", "4f", 0.1955, 0.5, 0], ["O", "8l", 0, 0.1904, 0.1189], ["O", "8l", 0, 0.1944, 0.374], ["O", "8m", 0.3058, 0, 0.2499]], "relaxed_in": "r²SCAN", "starting_structure": "an ordered model of a disordered alloy, made by putting other elements into a structure from the Materials Project or the Crystallography Open Database and relaxing it with the learned potential PET-OMat"}, "values": {"host_band_gap_eV": 4.57, "stable_charges": null, "transition_levels": [{"charges": "+1/0", "above_valence_band_eV": null, "below_conduction_band_eV": null}]}, "ground_state": {"method": "r²SCAN", "program": "our DFT code", "energy_above_hull_meV_per_atom": 15, "magnetic_order": "none"}, "notes_on_the_results": {"notes": ["VASP then ran DD-RSH-CAM on two of the defect's structures and on the perfect cell, with the atoms held. Those are the states that were stable in r²SCAN or might become so, and the hybrid hasn't tested any other charge. The valence-band top is the perfect cell's highest level, moved by r²SCAN's step from its k-point to the true top, and the gap of 4.6 eV is DD-RSH-CAM's by our DFT code. These values leave out spin–orbit coupling, which hardly changes the ground state's gap. DD-RSH-CAM's share of exact exchange falls from 100% at short range to 23% at long range, which is the inverse of the crystal's electronic permittivity, and is half way between at 0.3 Å. Where a band edge is made of d levels whose shell isn't full, DD-RSH-CAM's gap can be far too wide: by 1 to 3 eV in the monoxides from MnO to NiO (Liu et al., 2020, J. Phys.: Condens. Matter 32, 015502). In our tests it is 0.7 eV too wide in TiO₂, whose shell is empty, and in LiCoO₂, whose cobalt has no moment, it is 6.5 eV where HSE06 gives 4.2.", "The study in r²SCAN has these doubts. A hole traps itself beside it by 0.10 eV, and in the perfect crystal by 0.30 eV, so the defect hardly binds it, and the energy and levels at a charge of +1 aren't counted. The hybrid ran only on its structures, so a level beside a charge of +1 isn't settled here either.", "As the Fermi level rises through the gap, the defect's charge seems to go from +1 to 0. (+1/0) isn't settled, and came out 0.89 eV above the valence-band top and 3.69 eV below the conduction-band bottom. No negative state was found to be stable in the gap.", "Counting from the valence-band top, the study from r²SCAN's energies, in HSE06's gap of 3.4 eV, has (+1/0) at 0.10 eV. That puts (+1/0) 3.29 eV below HSE06's conduction-band bottom. That study's energy at a charge of +1 isn't plain r²SCAN's, whose self-interaction tends to spread a carrier. The trapped hole's energy is taken from its orbital, as calculated in the same structure without that carrier. Not all of that study's levels are settled.", "At a charge of 0, it has 6 O at 2.07 Å, where Ti had 6 O at 1.98 to 2.00 Å. At a charge of +1, with one unpaired electron and 82% of the atoms' spin on one O, it has 6 O at 2.00 to 2.14 Å, where Ti had 6 O at 1.98 to 2.00 Å.", "At a charge of +1, DD-RSH-CAM leaves a force of 1.2 eV/Å, net of any in the perfect cell, on an atom, so that state might gain up to some tenths of an eV by relaxing."]}, "run_times": {"this_property": ["Our DFT code, r²SCAN DFPT permittivity and Born charges with their ground state (24 atoms, 72 k-points, further k-points of its own for the field's response): 33 s on 16 vCPUs (AMD EPYC).", "Our DFT code, RPA@r²SCAN dielectric matrix at one q-point with its ground state (24 atoms, 4 k-points, 1,190 empty bands, 150 eV screening cutoff): 45 s on 16 vCPUs (AMD EPYC).", "Our DFT code, DD-RSH-CAM single point (24 atoms, 32 k-points): 82 s on 16 vCPUs (AMD EPYC).", "Our DFT code, r²SCAN single point (24 atoms, 32 k-points): 19 s on 4 vCPUs (Intel Xeon).", "Our DFT code, HSE06 single point (24 atoms, 32 k-points): 62 s on 16 vCPUs (AMD EPYC).", "Our DFT code, r²SCAN single point with band energies (24 atoms, 75 k-points, bands at 4 k-points): 23 s on 4 vCPUs (Intel Xeon).", "Our DFT code, r²SCAN DFPT Γ-point phonons, permittivity and Born charges with their ground state (24 atoms, 72 k-points, further k-points of its own for the field's response): 95 s on 16 vCPUs (AMD EPYC).", "pydefect, finite-size charge corrections, 17 runs: 2 to 10 s each on 4 vCPUs (AMD EPYC), summing to 64 s.", "Its runs, timed or not, include those on the perfect crystal, and the semilocal search for the defect's structures."]}}